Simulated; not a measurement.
{"formula": "CaMn2P2", "space_group": "I4/mmm", "property": "relaxed structure and formation energy", "method": {"name": "r²SCAN", "program": "dft", "known_error": "On compounds other than oxides and halides in our tests, it missed measured formation enthalpies by 0.06 eV per atom and volumes by 1.6% on average. Its competing phases and elements may have used any of our builds. Put on one zero, their energies agreed within 0.13 meV per atom in nine of ten, but about one magnetic run in fifty ended in another state."}, "notes": ["A learned potential took the relaxation's first steps, and DFT finished it. No distortion of lower symmetry was looked for, except any that an order of spins or orbitals brings, so the crystal may be unstable against one.", "The hull is built from a list of measured and predicted phases of these elements, in the same method. Most of those were relaxed by a learned potential and then loosely by DFT, which in a few left the potential's cell as it was.", "In our tests the cohesive energies of 22 transition metals missed by 0.4 eV per atom on average, and a compound carries its elements' errors in proportion.", "r²SCAN can choose the wrong magnetic order, or give one to a crystal that really has none."], "caution": "Some of these results are doubtful; see the notes after them.", "structure": {"cell": {"a": 3.898, "c": 12.03}, "sites": [["Ca", "2a", 0, 0, 0], ["Mn", "4d", 0, 0.5, 0.25], ["P", "4e", 0, 0, 0.3664]], "relaxed_in": "r²SCAN", "before_relaxation": {"source": "a calculated one from the Open Quantum Materials Database", "space_group": "I4/mmm", "cell": {"a": 3.823, "c": 10.207}, "sites": [["Ca", "2a", 0, 0, 0], ["Mn", "4d", 0, 0.5, 0.25], ["P", "4e", 0, 0, 0.3668]]}}, "values": {"formation_energy_eV_per_atom": -0.921, "energy_above_hull_meV_per_atom": 68, "cohesive_energy_eV_per_atom": 3.98, "band_gap_eV": 0.19, "gap_is_direct": false, "least_direct_gap_eV": 0.68, "density_g_per_cm3": 3.85, "volume_Å3_per_atom": 18.28, "magnetic_order": "antiferromagnetic", "kind_of_order_is_decided_in_this_method": true, "net_moment_μB_per_formula_unit": 0.0, "dimensions_of_bonding": 3, "is_polar": false, "nearest_neighbours_Å": {"Mn–P": 2.4, "Ca–P": 3.19}, "neighbours": {"Ca": "8 P at 3.19 Å [CaP₈ cube]", "Mn": "4 P at 2.40 Å and 4 Mn at 2.76 Å [MnP₄ tetrahedron]", "P": "4 Mn at 2.40 Å and 4 Ca at 3.19 Å"}, "shortest_distances_of_other_pairs_Å": {"Ca–Mn": 3.58, "Ca–Ca": 3.9}, "lowest_mixture_of_other_formulas": [{"formula": "Mn2P", "space_group": "Pnma", "share_of_atoms": 0.486, "formation_energy_eV_per_atom": -0.553, "structure_is_by_analogy": true}, {"formula": "CaMnP2", "space_group": "Amm2", "share_of_atoms": 0.267, "formation_energy_eV_per_atom": -0.95, "structure_is_from": "our own calculations"}, {"formula": "Ca14MnP11", "space_group": "Iba2", "share_of_atoms": 0.248, "formation_energy_eV_per_atom": -1.315, "structure_is_from": "the Materials Project"}], "energy_above_that_mixture_meV_per_atom": -73}, "notes_on_the_results": {"notes": ["In a separate calculation of its elastic constants at 0 K, a strain lowered the structure's energy, so it came out mechanically unstable. These values are for it undistorted.", "Through its 8 P, Ca shares faces with 4 Ca, edges with 4 Ca and 8 Mn, and corners with 16 Mn. Through its 4 P, Mn shares edges with 4 Ca and 4 Mn, and corners with 8 Ca and 4 Mn (Mn–P–Mn 109°).", "The formation energy is relative to fcc Ca, antiferromagnetic δ-Mn (lower in r²SCAN than its usual form) and black P (measured enthalpies usually start from red P or else from white P, which lies higher).", "The crystal lies 68 meV per atom above another structure of this formula, one from the Materials Project in space group P-3m1. That structure has a formation energy of −0.989 eV per atom and 19.4 Å³ per atom, and is listed with 5 atoms in its primitive cell. On its own mesh of k-points, that structure's gap is 0.9 eV in r²SCAN (a full calculation may find another magnetic order, and a gap that differs by about 1 eV). The Materials Project or the COD lists a sample in that space group.", "The Mn₂P in the mixture lies 18 meV per atom below a measured form, which is in space group P-62m (COD 1539073).", "The band gap is indirect, from a point near k = (0.07, 0.07, 0) to the zone-boundary point k = (0.5, 0.5, 0). The least direct gap lies at a point near k = (0, 0, 0.67). Here k is in the reciprocal axes of the conventional cell.", "Calculated moments can open a gap as narrow as this crystal's in one that is really a metal, as r²SCAN's do in TaSe₂, though a real gap may also be wider."]}, "run_times": {"relaxation_and_ground_state": ["The learned potential PET-OMat, first guess at the structure, which DFT may not use (5 atoms): 7 s on 4 vCPUs (Intel Xeon).", "r²SCAN single point, 31 runs: from 6 s (5 atoms, 512 k-points, light settings) to 18 s (10 atoms, 256 k-points, spin-polarised, light settings) on 4 vCPUs (AMD EPYC), summing to 5.7 min.", "r²SCAN single point, 3 runs (10 atoms, spin-polarised): from 7 s (288 k-points, light settings) to 15 s (540 k-points) on 16 vCPUs (AMD EPYC), summing to 29 s.", "r²SCAN relaxation, 8 runs (5 atoms): from 10 s (243 k-points, spin-polarised, 2 steps) to 39 s (512 k-points, spin-polarised, 8 steps) on 4 vCPUs (AMD EPYC), summing to 3.1 min.", "r²SCAN relaxation, 4 runs (10 atoms, spin-polarised): from 11 s (200 k-points, 5 steps) to 29 s (240 k-points, 12 steps) on 16 vCPUs (AMD EPYC), summing to 76 s.", "r²SCAN single point (5 atoms, 100 k-points, spin-polarised): 6 s on 4 vCPUs (AMD EPYC).", "r²SCAN relaxation (5 atoms, 400 k-points, spin-polarised, 6 steps): 16 s on 4 vCPUs (AMD EPYC).", "r²SCAN single point with band energies, 3 runs (5 atoms, 400 k-points, spin-polarised): from 8 s (bands at 11 k-points) to 15 s (bands at 128 k-points) on 4 vCPUs (AMD EPYC), summing to 32 s.", "Together these used 67 vCPU-minutes."]}}